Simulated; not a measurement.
{"material": "amorphous SiO₂/largely crystalline HfO₂ with an oxide layer of In, at 3.6×10¹⁴ cations/cm²", "family": "thinner and thicker dipole layers between amorphous silica and largely crystalline hafnia", "design": {"dopant": "In", "codopant": null, "share": 50, "cations": 4}, "added_cations_1e14_per_cm2": {"In": 3.63}, "method": "Learned potentials made this structure. NEP89 quenched the two films, and PET-MAD relaxed them, and then, with every mass set to 25 u, melted the middle of the stack at 5000 K, held it at 3200 K for 4.5 ps, cooled it to 1400 K in 9 ps and then to 100 K, and relaxed it. r²SCAN at 500 eV (PAW, Γ point, dipole correction) then relaxed it for up to 12 steps, towards 0.12 eV/Å. Atoms tagged 0 stayed where the potentials put them, and those tagged 2 moved as one body. The undoped stacks' and crystalline oxides' values were calculated beforehand in the DFT code, with the same PAW files. A threshold shift is the vacuum step of a blank, which is the same stack with a layer of HfO₂, less this stack's. The blank's layer has as many cations as this one. What HSE06 adds to the blank is taken from a blank with eight. No cell was tested for whether bonds still join the silica to the hafnia.", "check_against_measurements": "At this dose the method failed its check. With La, Al and Y, mean shifts from the blank were 0.165 V off, where predicting no shift gives 0.166, though the three came out in the measured order. From the stack with no layer, which wasn't the check's zero, they were 0.05 V off. The measured values were interpolated or scaled from other doses, and the other elements and quantities are unchecked at this one. No measured shift was compared for In.", "limits": "There is no silicon channel, gate metal or fixed charge, and the layer was put at the interface by hand. The potentials have no explicit long-range electrostatics. PET-MAD's energies favour large dipoles more than r²SCAN's do, so it probably exaggerates differences between layers. The slab's free faces can set its gap. The melt's height is fixed by an assumed volume for each oxide, which the added thickness mostly repeats.", "note": "This is one small glass. Its step scatters from glass to glass by 0.6 to 1.2 V, depending on the layer, so only the mean of many is a prediction. A state's shares are as the DFT code divides it among the atoms, and another division would give other shares.", "zero_of_the_shifts": "The blank only adds HfO₂ to HfO₂, which should shift nothing, yet its vacuum step lies 0.21 ± 0.05 V from that of the stack with no layer, for an unknown cause. So the zero of these shifts is unsure by about that much, and those from the blank were mostly more negative than the measured ones. This layer's mean shift is negative from the blank and positive from the stack with no layer, so the calculation doesn't show which way it moves a threshold.", "threshold_shift_of_all_cells_V": {"mean": -0.152, "standard_error": 0.062, "cells": 127, "mean_from_the_stack_with_no_layer": 0.06}, "r2SCAN": {"vacuum_step_hafnia_less_silica_eV": -1.175, "slab_gap_eV": 3.532, "highest_filled_state_shares": {"O": 0.95, "Si": 0.0, "Hf": 0.03, "In": 0.02}, "lowest_empty_state_shares": {"O": 0.53, "Si": 0.05, "Hf": 0.06, "In": 0.36}, "threshold_shift_V": -0.617, "largest_force_left_eV_per_angstrom": 0.119, "dopants": {"In": {"effective_coordination_number": 4.73, "oxygen_bond_angstrom": 2.121, "share_of_its_oxygens_on_Si": 0.53, "share_of_its_oxygens_on_Hf": 0.53}}, "Si_O_Si_bridges": 43, "oxygens_on_one_Si": 10, "O_O_bonds": 0}, "structure_from_the_learned_potentials": {"cell_angstrom": [10.5, 10.5, 28.0], "elements": "O Si O O O O O O O O O O O Si Si Si O O Si Si O O O O Si Si O Si Si O Si O Si O O O O Si O Si Si O O O Si O O O O O Si O O O O O O O Si O Si O Si O O Si Si Si Si O O O O Hf O O O Hf O O O Hf O O Hf O O Hf Hf O O Hf O O O O Hf O O O O Hf Hf O Hf O Hf Hf O Hf O O O Hf O O Hf O O Hf O O O Hf Hf O Hf O O O O Hf Hf O O Hf O O O O O Hf O O O In O O In In O O In O", "tags": "1001100011101111001100100000111001101100011111010110100111100001110011001211212221112211222111111221212222212112122211212211211122122112211122211111111111", "positions_angstrom": [[2.018, 6.971, 13.381], [8.002, 7.991, 6.34], [7.133, 3.147, 7.711], [8.03, 6.464, 9.734], [1.362, 6.439, 10.889], [8.863, 3.274, 5.803], [6.727, 7.056, 5.953], [1.797, 2.548, 8.79], [10.134, 7.624, 12.535], [1.837, 7.659, 16.982], [5.767, 7.79, 9.653], [3.029, 1.208, 6.876], [9.377, 10.212, 12.471], [5.568, 1.259, 11.209], [0.12, 0.713, 12.067], [2.531, 2.663, 14.584], [7.755, 9.486, 5.678], [6.931, 1.698, 5.454], [4.974, 4.386, 11.58], [3.397, 7.358, 14.113], [6.109, 5.636, 8.086], [7.339, 0.576, 7.814], [0.462, 3.469, 10.733], [2.779, 5.827, 8.691], [5.842, 5.8, 6.499], [6.678, 1.872, 8.581], [9.803, 2.257, 8.259], [6.895, 0.259, 6.256], [4.586, 8.934, 9.784], [3.594, 3.653, 15.316], [0.789, 6.512, 12.395], [10.271, 7.116, 8.471], [10.006, 3.238, 6.94], [6.91, 7.68, 15.057], [4.771, 7.465, 13.25], [5.298, 10.439, 6.258], [5.445, 4.505, 13.129], [0.585, 3.506, 12.368], [10.113, 4.796, 7.386], [2.876, 5.554, 7.092], [8.895, 7.682, 9.129], [6.065, 5.122, 10.61], [1.492, 0.164, 12.651], [6.835, 1.673, 10.196], [9.07, 8.68, 11.884], [3.328, 8.728, 14.967], [8.03, 8.326, 7.924], [3.629, 5.258, 11.161], [1.516, 6.285, 6.507], [5.899, 0.795, 12.739], [3.223, 4.934, 16.193], [4.183, 9.732, 8.423], [7.126, 10.39, 14.789], [0.881, 2.665, 6.291], [4.234, 6.1, 6.368], [9.308, 8.73, 10.278], [3.727, 6.158, 15.214], [3.377, 7.935, 10.283], [2.843, 6.368, 10.231], [3.01, 3.944, 6.898], [10.464, 6.344, 7.047], [6.355, 4.455, 5.684], [4.367, 0.51, 7.461], [0.197, 5.029, 12.801], [0.18, 0.961, 10.445], [6.434, 6.28, 9.543], [2.219, 2.569, 7.21], [7.271, 3.165, 6.098], [0.386, 2.309, 9.555], [4.963, 10.25, 10.726], [9.401, 7.14, 6.041], [5.075, 1.674, 8.364], [5.315, 7.387, 17.068], [8.994, 10.187, 22.118], [7.292, 2.104, 18.801], [7.627, 2.48, 15.018], [5.494, 8.724, 20.725], [8.984, 5.974, 18.375], [1.994, 0.947, 20.538], [1.995, 3.472, 20.726], [7.245, 0.981, 22.494], [7.064, 8.533, 16.996], [9.048, 7.452, 16.949], [5.694, 2.02, 16.766], [7.244, 7.605, 21.015], [3.743, 6.232, 22.486], [6.142, 4.887, 16.364], [7.318, 3.332, 16.976], [1.995, 10.189, 22.119], [3.746, 9.039, 22.546], [8.992, 0.941, 20.535], [5.433, 0.766, 18.361], [8.67, 9.948, 16.756], [7.26, 4.767, 18.609], [2.234, 10.262, 16.777], [0.161, 10.131, 18.504], [8.849, 0.738, 15.152], [3.745, 0.981, 22.49], [1.995, 8.722, 20.727], [3.746, 10.0, 18.805], [5.495, 6.198, 20.533], [1.838, 6.202, 18.421], [3.744, 2.356, 21.019], [8.994, 3.467, 20.73], [5.495, 4.941, 22.115], [7.241, 3.791, 22.545], [3.743, 7.608, 21.016], [0.24, 3.453, 17.142], [7.243, 9.039, 22.541], [3.696, 8.702, 17.264], [7.127, 10.025, 18.663], [0.246, 3.788, 22.545], [7.225, 7.311, 18.766], [5.495, 10.19, 22.118], [8.996, 8.718, 20.727], [0.242, 6.229, 22.495], [8.807, 0.617, 18.489], [3.758, 5.054, 17.723], [8.998, 6.191, 20.534], [2.116, 0.794, 18.498], [1.989, 6.196, 20.536], [3.745, 3.791, 22.544], [0.266, 4.868, 18.657], [0.099, 8.798, 17.024], [0.244, 7.602, 21.02], [2.015, 3.235, 13.14], [5.588, 5.908, 18.352], [3.69, 2.038, 18.837], [0.245, 9.038, 22.546], [7.244, 6.232, 22.486], [9.192, 1.905, 16.883], [1.994, 4.94, 22.118], [7.243, 2.354, 21.02], [0.201, 7.393, 18.902], [3.616, 7.307, 18.917], [0.245, 2.353, 21.019], [5.494, 3.473, 20.724], [0.042, 9.929, 15.227], [3.486, 1.341, 14.445], [0.538, 2.213, 18.739], [5.497, 0.947, 20.537], [8.995, 4.939, 22.118], [0.242, 0.979, 22.49], [9.077, 4.51, 16.808], [7.567, 8.284, 12.174], [6.263, 9.014, 13.49], [4.797, 2.743, 11.292], [10.19, 2.165, 12.817], [1.998, 10.298, 14.61], [5.69, 1.598, 14.691], [1.265, 2.409, 15.596], [5.372, 9.855, 16.821], [5.971, 5.905, 14.548], [1.633, 4.967, 16.538]]}, "structure_after_r2SCAN": {"cell_angstrom": [10.5, 10.5, 28.0], "elements": "O Si O O O O O O O O O O O Si Si Si O O Si Si O O O O Si Si O Si Si O Si O Si O O O O Si O Si Si O O O Si O O O O O Si O O O O O O O Si O Si O Si O O Si Si Si Si O O O O Hf O O O Hf O O O Hf O O Hf O O Hf Hf O O Hf O O O O Hf O O O O Hf Hf O Hf O Hf Hf O Hf O O O Hf O O Hf O O Hf O O O Hf Hf O Hf O O O O Hf Hf O O Hf O O O O O Hf O O O In O O In In O O In O", "tags": "1001100011101111001100100000111001101100011111010110100111100001110011001211212221112211222111111221212222212112122211212211211122122112211122211111111111", "positions_angstrom": [[1.854, 7.137, 13.266], [8.002, 7.991, 6.34], [7.133, 3.147, 7.711], [8.004, 6.49, 9.756], [1.251, 6.489, 10.826], [8.863, 3.274, 5.803], [6.727, 7.056, 5.953], [1.797, 2.548, 8.79], [9.945, 7.671, 12.477], [1.685, 7.96, 16.65], [5.716, 7.795, 9.627], [3.029, 1.208, 6.876], [9.275, 10.306, 12.37], [5.461, 1.311, 11.112], [0.034, 0.773, 11.967], [2.44, 2.879, 14.469], [7.755, 9.486, 5.678], [6.931, 1.698, 5.454], [4.862, 4.413, 11.498], [3.274, 7.566, 13.89], [6.109, 5.636, 8.086], [7.339, 0.576, 7.814], [0.368, 3.534, 10.661], [2.779, 5.827, 8.691], [5.842, 5.8, 6.499], [6.678, 1.872, 8.581], [9.803, 2.257, 8.259], [6.895, 0.259, 6.256], [4.54, 8.928, 9.778], [3.492, 3.887, 15.166], [0.637, 6.601, 12.316], [10.271, 7.116, 8.471], [10.006, 3.238, 6.94], [6.74, 7.921, 14.773], [4.621, 7.624, 12.979], [5.298, 10.439, 6.258], [5.324, 4.523, 13.046], [0.468, 3.601, 12.286], [10.113, 4.796, 7.386], [2.876, 5.554, 7.092], [8.895, 7.682, 9.129], [5.985, 5.156, 10.582], [1.444, 0.234, 12.438], [6.8, 1.693, 10.194], [8.948, 8.776, 11.804], [3.266, 8.969, 14.693], [8.03, 8.326, 7.924], [3.519, 5.296, 11.141], [1.516, 6.285, 6.507], [5.744, 0.9, 12.655], [3.115, 5.199, 15.984], [4.183, 9.732, 8.423], [7.042, 10.572, 14.644], [0.881, 2.665, 6.291], [4.234, 6.1, 6.368], [9.303, 8.781, 10.221], [3.635, 6.392, 14.991], [3.303, 7.963, 10.252], [2.753, 6.406, 10.21], [3.01, 3.944, 6.898], [10.464, 6.344, 7.047], [6.355, 4.455, 5.684], [4.367, 0.51, 7.461], [0.049, 5.113, 12.729], [0.088, 1.01, 10.366], [6.407, 6.305, 9.535], [2.219, 2.569, 7.21], [7.271, 3.165, 6.098], [0.365, 2.349, 9.521], [4.911, 10.254, 10.712], [9.401, 7.14, 6.041], [5.075, 1.674, 8.364], [5.179, 7.756, 16.792], [8.821, 10.576, 21.802], [7.161, 2.488, 18.511], [7.483, 2.745, 14.732], [5.321, 9.112, 20.408], [8.82, 6.353, 18.058], [1.821, 1.335, 20.222], [1.822, 3.86, 20.41], [7.072, 1.369, 22.177], [6.917, 8.923, 16.632], [8.894, 7.795, 16.615], [5.556, 2.383, 16.519], [7.07, 7.994, 20.698], [3.569, 6.62, 22.169], [5.979, 5.209, 16.125], [7.185, 3.676, 16.711], [1.822, 10.577, 21.803], [3.572, 9.428, 22.229], [8.819, 1.329, 20.219], [5.257, 1.113, 18.073], [8.597, 10.276, 16.528], [7.126, 5.134, 18.336], [2.059, 10.527, 16.514], [0.031, 10.502, 18.235], [8.735, 1.033, 14.879], [3.571, 1.37, 22.173], [1.821, 9.11, 20.411], [3.574, 10.377, 18.513], [5.322, 6.586, 20.216], [1.682, 6.554, 18.111], [3.571, 2.745, 20.702], [8.821, 3.855, 20.413], [5.321, 5.329, 21.798], [7.068, 4.179, 22.228], [3.57, 7.996, 20.7], [0.068, 3.812, 16.876], [7.07, 9.428, 22.225], [3.548, 9.036, 16.993], [6.955, 10.414, 18.325], [0.072, 4.176, 22.228], [7.083, 7.694, 18.443], [5.322, 10.578, 21.802], [8.823, 9.107, 20.41], [0.068, 6.618, 22.178], [8.67, 0.989, 18.196], [3.615, 5.403, 17.509], [8.824, 6.579, 20.217], [1.941, 1.167, 18.185], [1.815, 6.584, 20.219], [3.572, 4.179, 22.228], [0.092, 5.244, 18.357], [-0.045, 9.139, 16.768], [0.071, 7.99, 20.703], [1.918, 3.382, 13.004], [5.465, 6.277, 18.066], [3.505, 2.419, 18.516], [0.072, 9.426, 22.23], [7.07, 6.62, 22.169], [9.056, 2.255, 16.586], [1.821, 5.328, 21.801], [7.07, 2.742, 20.703], [0.039, 7.772, 18.578], [3.432, 7.686, 18.612], [0.072, 2.742, 20.702], [5.321, 3.862, 20.408], [-0.08, 10.249, 14.948], [3.379, 1.565, 14.29], [0.334, 2.581, 18.472], [5.324, 1.336, 20.221], [8.821, 5.327, 21.802], [0.069, 1.367, 22.174], [8.915, 4.868, 16.497], [7.416, 8.462, 12.001], [6.078, 9.261, 13.262], [4.682, 2.784, 11.151], [10.109, 2.223, 12.758], [1.911, 10.515, 14.395], [5.562, 1.853, 14.511], [1.175, 2.653, 15.475], [5.172, 10.231, 16.497], [5.842, 6.122, 14.266], [1.515, 5.254, 16.269]]}, "run_times": ["melt and quench of 2 cells with the learned potential PET-MAD, 64 runs (154 atoms): 1,990 to 5,156 s each on 4 vCPUs (AMD EPYC, Intel Xeon).", "r²SCAN relaxation, 127 runs (154 atoms): 94 to 569 s each on 16 vCPUs (AMD EPYC, Intel Xeon).", "HSE06 single point, 4 runs (154 atoms): 332 to 412 s each on 16 vCPUs (AMD EPYC)."]}